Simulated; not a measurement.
{"material": "amorphous SiO₂/largely crystalline HfO₂ with an oxide layer of 50% In and 50% U", "family": "dipole layers between amorphous silica and largely crystalline hafnia", "design": {"dopant": "U", "codopant": "In", "share": 50}, "added_cations_1e14_per_cm2": {"In": 3.63, "U": 3.63}, "method": "Learned potentials made this structure. NEP89 quenched the two films, and PET-MAD relaxed them, and then, with every mass set to 25 u, melted the middle of the stack at 5000 K, held it at 3200 K for 4.5 ps, cooled it to 1400 K in 9 ps and then to 100 K, and relaxed it. r²SCAN at 500 eV (PAW, Γ point, dipole correction) then relaxed it for up to 12 steps, towards 0.12 eV/Å. Atoms tagged 0 stayed where the potentials put them, and those tagged 2 moved as one body. The undoped stacks' and crystalline oxides' values were calculated beforehand in the DFT code, with the same PAW files. A threshold shift is the vacuum step of a blank, which is the same stack with a layer of HfO₂, less this stack's.", "check_against_measurements": "This method missed its check: for six elements, differences between mean shifts were 0.32 V off, where 0.25 was allowed and predicting no change gives 0.44. That supports a large change's direction, and not its size. The other quantities are unchecked. No measured shift was compared for In. No measured shift was compared for U.", "limits": "There is no silicon channel, gate metal or fixed charge, and the layer was put at the interface by hand. The potentials have no explicit long-range electrostatics. PET-MAD's energies favour large dipoles more than r²SCAN's do, so it probably exaggerates differences between layers. The slab's free faces can set its gap. The melt's height is fixed by an assumed volume for each oxide, which the added thickness mostly repeats.", "note": "This is one small glass. Its step scatters from glass to glass by 0.6 to 1.2 V, depending on the layer, so only the mean of many is a prediction. A state's shares are as the DFT code divides it among the atoms, and another division would give other shares.", "zero_of_the_shifts": "The blank only adds HfO₂ to HfO₂, which should shift nothing, yet its vacuum step lies 0.26 ± 0.05 V from that of the stack with no layer, for an unknown cause. So the zero of these shifts is unsure by about that much, and those from the blank were mostly more negative than the measured ones. This layer's mean shift is negative from the blank and positive from the stack with no layer, so the calculation doesn't show which way it moves a threshold.", "threshold_shift_of_all_cells_V": {"mean": -0.14, "standard_error": 0.062, "cells": 125, "mean_from_the_stack_with_no_layer": 0.115}, "r2SCAN": {"vacuum_step_hafnia_less_silica_eV": -1.538, "slab_gap_eV": 1.358, "highest_filled_state_shares": {"Si": 0.0, "O": 0.95, "Hf": 0.05, "In": 0.0, "U": 0.0}, "lowest_empty_state_shares": {"Si": 0.0, "O": 0.1, "Hf": 0.0, "In": 0.0, "U": 0.9}, "threshold_shift_V": 0.03, "largest_force_left_eV_per_angstrom": 0.047, "dopants": {"In": {"effective_coordination_number": 4.51, "oxygen_bond_angstrom": 2.109, "share_of_its_oxygens_on_Si": 0.5, "share_of_its_oxygens_on_Hf": 0.56}, "U": {"effective_coordination_number": 4.63, "oxygen_bond_angstrom": 2.043, "share_of_its_oxygens_on_Si": 0.3, "share_of_its_oxygens_on_Hf": 0.65}}, "Si_O_Si_bridges": 40, "oxygens_on_one_Si": 16, "O_O_bonds": 0}, "structure_from_the_learned_potentials": {"cell_angstrom": [10.5, 10.5, 30.0], "elements": "Si O O O O O O Si O Si O O Si O Si Si O O O O O O O Si O Si Si Si O Si O O Si O Si O O O Si Si O O O O O O Si Si O O O O O O Si Si O O O O O Si Si O O O O Si O Si O Si O Hf Hf O Hf Hf Hf O O Hf Hf O O Hf Hf O Hf O O O O O O O Hf O Hf Hf O O O Hf O O O O O O Hf O O Hf O O O Hf O O O Hf O O O Hf O Hf O O O O O O O Hf Hf O Hf Hf O O O O O In O O O O O O O O O O U O O In U O U O U In O In O O", "tags": "00010101010100010110011010101001110000010110100111100011001011001011111012222121222122121121212221111221221122111111122222211221112121211221211111111111111111111111111111", "positions_angstrom": [[4.192, 7.309, 6.352], [10.113, 2.678, 7.028], [5.676, 0.878, 5.23], [3.68, 3.237, 10.224], [7.445, 2.252, 6.736], [4.495, 4.494, 12.192], [2.158, 2.069, 6.507], [9.511, 1.3, 14.277], [2.629, 6.923, 6.125], [10.353, 1.827, 11.432], [1.363, 6.406, 8.453], [2.475, 5.517, 10.721], [7.486, 5.762, 8.687], [6.693, 7.176, 8.574], [5.198, 10.013, 6.05], [8.337, 0.344, 9.886], [8.448, 8.192, 6.486], [7.809, 5.044, 10.088], [9.317, 10.214, 14.382], [10.499, 6.681, 6.085], [5.989, 3.708, 5.363], [4.048, 0.928, 11.952], [6.549, 6.629, 18.91], [3.377, 1.341, 7.303], [1.639, 6.343, 15.918], [1.363, 6.176, 6.825], [0.899, 8.409, 12.297], [5.959, 2.256, 6.113], [1.271, 7.426, 13.645], [1.162, 3.162, 7.189], [6.44, 9.789, 7.071], [8.662, 5.294, 12.493], [1.227, 6.301, 10.068], [10.455, 1.709, 13.046], [8.837, 1.728, 7.333], [5.156, 6.067, 5.993], [8.263, 9.516, 8.889], [6.666, 4.734, 7.733], [5.213, 7.354, 9.19], [8.723, 8.921, 13.596], [4.788, 8.552, 5.446], [10.148, 1.83, 15.689], [4.859, 5.801, 9.789], [4.737, 2.256, 7.213], [6.992, 0.54, 10.697], [1.644, 3.34, 8.744], [6.424, 5.077, 6.139], [3.218, 10.439, 12.965], [2.898, 1.074, 14.117], [1.383, 1.851, 10.876], [9.532, 3.185, 11.093], [8.926, 6.031, 8.003], [8.643, 1.626, 8.941], [3.774, 10.405, 6.719], [6.902, 2.58, 15.034], [9.09, 4.746, 11.049], [4.245, 7.67, 7.95], [7.83, 5.786, 5.638], [5.097, 8.418, 10.346], [1.404, 4.589, 6.502], [2.998, 8.655, 15.356], [1.619, 7.846, 15.259], [8.938, 6.659, 6.493], [8.978, 0.225, 6.721], [1.243, 7.727, 10.88], [2.813, 1.052, 8.8], [10.367, 5.567, 10.494], [2.415, 2.33, 9.74], [9.632, 0.474, 10.891], [3.934, 4.813, 10.682], [8.053, 1.988, 14.066], [8.029, 9.513, 7.279], [8.533, 3.37, 18.234], [9.627, 1.457, 24.343], [4.38, 9.29, 23.242], [0.881, 7.851, 24.766], [6.128, 1.455, 24.343], [8.125, 5.809, 14.299], [9.627, 6.706, 24.342], [4.332, 9.396, 21.113], [2.629, 8.173, 22.949], [7.877, 9.293, 23.245], [2.629, 6.703, 24.339], [4.451, 4.253, 21.138], [0.875, 5.41, 24.708], [0.878, 4.039, 23.24], [9.614, 10.482, 20.314], [7.873, 5.413, 24.715], [10.342, 3.333, 19.529], [3.85, 6.317, 14.279], [7.879, 2.605, 24.769], [4.341, 7.027, 16.882], [6.129, 2.925, 22.954], [4.027, 6.747, 20.568], [7.88, 7.854, 24.77], [4.378, 7.851, 24.768], [7.877, 4.043, 23.243], [8.187, 9.199, 16.842], [9.484, 7.843, 17.06], [6.075, 10.279, 20.484], [9.804, 5.292, 19.586], [2.628, 2.923, 22.948], [4.376, 2.602, 24.768], [3.307, 5.32, 16.72], [7.874, 0.164, 24.718], [9.616, 0.204, 22.758], [2.927, 0.411, 17.048], [5.757, 1.651, 20.417], [0.881, 2.601, 24.767], [2.624, 0.199, 22.757], [2.686, 8.349, 20.563], [9.657, 8.182, 19.058], [6.072, 4.182, 19.06], [6.787, 10.42, 17.256], [8.916, 7.635, 14.627], [6.727, 1.676, 16.351], [6.375, 6.579, 13.497], [0.879, 9.289, 23.241], [9.627, 8.178, 22.954], [6.124, 0.202, 22.758], [0.875, 0.16, 24.71], [4.378, 4.04, 23.241], [2.625, 5.449, 22.756], [6.763, 6.652, 15.88], [5.116, 4.407, 16.627], [6.129, 6.703, 24.342], [6.122, 5.452, 22.756], [6.024, 5.555, 20.652], [0.755, 3.2, 17.757], [0.156, 0.634, 18.812], [4.379, 0.16, 24.713], [1.117, 3.891, 20.984], [6.129, 8.176, 22.954], [7.908, 9.533, 21.116], [9.616, 5.453, 22.757], [3.77, 9.188, 17.273], [2.763, 5.11, 20.519], [9.628, 2.927, 22.954], [2.628, 1.454, 24.34], [7.317, 2.645, 19.745], [4.378, 5.409, 24.712], [5.343, 9.781, 18.537], [7.644, 0.506, 19.032], [0.722, 9.274, 21.092], [2.561, 8.542, 18.678], [9.674, 3.85, 16.497], [9.181, 1.992, 20.528], [8.91, 5.92, 16.986], [7.553, 4.128, 21.109], [1.291, 6.717, 20.727], [2.839, 3.95, 15.188], [5.521, 9.315, 15.904], [9.807, 8.626, 12.394], [7.501, 4.067, 15.468], [1.808, 9.732, 12.524], [2.808, 4.941, 18.563], [6.658, 5.362, 17.412], [4.332, 9.245, 13.164], [7.2, 9.13, 13.151], [1.406, 5.132, 14.092], [9.732, 6.889, 20.764], [0.533, 8.66, 16.118], [3.671, 2.912, 13.34], [9.999, 4.796, 14.703], [5.131, 7.663, 14.645], [5.793, 9.79, 11.668], [5.516, 2.655, 14.181], [1.112, 1.18, 17.086], [7.864, 6.806, 21.069], [1.993, 3.662, 12.735]]}, "structure_after_r2SCAN": {"cell_angstrom": [10.5, 10.5, 30.0], "elements": "Si O O O O O O Si O Si O O Si O Si Si O O O O O O O Si O Si Si Si O Si O O Si O Si O O O Si Si O O O O O O Si Si O O O O O O Si Si O O O O O Si Si O O O O Si O Si O Si O Hf Hf O Hf Hf Hf O O Hf Hf O O Hf Hf O Hf O O O O O O O Hf O Hf Hf O O O Hf O O O O O O Hf O O Hf O O O Hf O O O Hf O O O Hf O Hf O O O O O O O Hf Hf O Hf Hf O O O O O In O O O O O O O O O O U O O In U O U O U In O In O O", "tags": "00010101010100010110011010101001110000010110100111100011001011001011111012222121222122121121212221111221221122111111122222211221112121211221211111111111111111111111111111", "positions_angstrom": [[4.192, 7.309, 6.352], [10.113, 2.678, 7.028], [5.676, 0.878, 5.23], [3.673, 3.226, 10.23], [7.445, 2.252, 6.736], [4.494, 4.474, 12.182], [2.158, 2.069, 6.507], [9.52, 1.239, 14.265], [2.629, 6.923, 6.125], [10.354, 1.801, 11.431], [1.363, 6.406, 8.453], [2.472, 5.505, 10.734], [7.486, 5.762, 8.687], [6.693, 7.176, 8.574], [5.198, 10.013, 6.05], [8.34, 0.343, 9.878], [8.448, 8.192, 6.486], [7.812, 5.025, 10.081], [9.315, 10.152, 14.351], [10.499, 6.681, 6.085], [5.989, 3.708, 5.363], [4.003, 0.955, 11.926], [6.537, 6.653, 18.844], [3.377, 1.341, 7.303], [1.654, 6.283, 15.872], [1.363, 6.176, 6.825], [0.929, 8.388, 12.263], [5.959, 2.256, 6.113], [1.319, 7.396, 13.6], [1.162, 3.162, 7.189], [6.44, 9.789, 7.071], [8.684, 5.275, 12.472], [1.233, 6.286, 10.056], [10.474, 1.66, 13.044], [8.837, 1.728, 7.333], [5.156, 6.067, 5.993], [8.263, 9.516, 8.889], [6.666, 4.734, 7.733], [5.213, 7.354, 9.19], [8.767, 8.844, 13.572], [4.788, 8.552, 5.446], [10.146, 1.746, 15.689], [4.851, 5.799, 9.783], [4.737, 2.256, 7.213], [7.0, 0.537, 10.711], [1.644, 3.34, 8.744], [6.424, 5.077, 6.139], [3.236, 10.416, 12.94], [2.936, 1.037, 14.113], [1.372, 1.817, 10.856], [9.534, 3.161, 11.099], [8.926, 6.031, 8.003], [8.643, 1.626, 8.941], [3.774, 10.405, 6.719], [6.911, 2.524, 15.006], [9.098, 4.722, 11.025], [4.245, 7.67, 7.95], [7.83, 5.786, 5.638], [5.09, 8.396, 10.365], [1.404, 4.589, 6.502], [3.076, 8.554, 15.353], [1.673, 7.789, 15.216], [8.938, 6.659, 6.493], [8.978, 0.225, 6.721], [1.266, 7.722, 10.846], [2.813, 1.052, 8.8], [10.381, 5.548, 10.497], [2.404, 2.321, 9.733], [9.628, 0.45, 10.891], [3.93, 4.806, 10.667], [8.062, 1.922, 14.039], [8.029, 9.513, 7.279], [8.696, 3.141, 18.215], [9.719, 1.304, 24.248], [4.472, 9.137, 23.147], [0.973, 7.698, 24.672], [6.22, 1.302, 24.249], [8.192, 5.714, 14.29], [9.719, 6.553, 24.247], [4.43, 9.25, 21.014], [2.721, 8.02, 22.855], [7.969, 9.14, 23.15], [2.721, 6.55, 24.244], [4.554, 4.111, 21.036], [0.967, 5.257, 24.614], [0.97, 3.886, 23.146], [9.655, 10.433, 20.348], [7.965, 5.26, 24.621], [10.467, 3.026, 19.446], [3.825, 6.278, 14.229], [7.972, 2.452, 24.674], [4.492, 6.805, 16.817], [6.221, 2.772, 22.859], [4.121, 6.599, 20.519], [7.972, 7.701, 24.675], [4.47, 7.698, 24.673], [7.969, 3.89, 23.149], [8.249, 9.084, 16.792], [9.544, 7.717, 16.926], [6.149, 10.167, 20.404], [9.904, 5.112, 19.56], [2.721, 2.77, 22.854], [4.468, 2.449, 24.673], [3.296, 5.175, 16.62], [7.966, 0.01, 24.623], [9.708, 0.051, 22.664], [2.973, 0.365, 17.086], [5.808, 1.527, 20.26], [0.973, 2.448, 24.672], [2.716, 0.046, 22.662], [2.778, 8.197, 20.488], [9.768, 7.969, 18.914], [6.172, 4.18, 18.925], [6.879, 10.334, 17.2], [8.996, 7.551, 14.581], [6.742, 1.603, 16.312], [6.359, 6.452, 13.452], [0.971, 9.136, 23.146], [9.719, 8.024, 22.859], [6.216, 0.049, 22.663], [0.967, 0.007, 24.616], [4.47, 3.887, 23.146], [2.717, 5.296, 22.662], [6.824, 6.688, 15.776], [5.129, 4.295, 16.493], [6.221, 6.55, 24.248], [6.214, 5.299, 22.661], [6.083, 5.475, 20.595], [0.887, 3.232, 17.623], [0.337, 0.921, 18.963], [4.471, 0.007, 24.618], [1.226, 3.701, 20.88], [6.222, 8.023, 22.86], [8.007, 9.393, 21.02], [9.708, 5.3, 22.662], [3.835, 9.166, 17.236], [2.845, 4.938, 20.446], [9.72, 2.774, 22.859], [2.721, 1.301, 24.246], [7.373, 2.565, 19.657], [4.47, 5.256, 24.617], [5.428, 9.7, 18.464], [7.775, 0.382, 18.958], [0.788, 9.13, 20.98], [2.676, 8.378, 18.594], [9.69, 3.812, 16.487], [9.147, 1.881, 20.566], [8.874, 5.815, 16.854], [7.585, 4.011, 21.018], [1.406, 6.561, 20.623], [2.839, 3.851, 15.069], [5.564, 9.214, 15.873], [9.836, 8.587, 12.358], [7.501, 4.013, 15.418], [1.83, 9.709, 12.515], [2.962, 4.832, 18.488], [6.494, 5.449, 17.322], [4.379, 9.255, 13.131], [7.225, 8.99, 13.149], [1.425, 5.095, 13.989], [9.844, 6.73, 20.647], [0.595, 8.634, 16.045], [3.7, 2.85, 13.256], [10.046, 4.717, 14.65], [5.178, 7.582, 14.564], [5.869, 9.722, 11.66], [5.532, 2.615, 14.141], [1.19, 1.208, 17.044], [7.976, 6.653, 20.95], [2.013, 3.604, 12.65]]}, "run_times": ["melt and quench of 2 cells with the learned potential PET-MAD, 64 runs (170 atoms): 2,720 to 5,560 s each on 4 vCPUs (AMD EPYC, Intel Xeon).", "r²SCAN relaxation, 128 runs (170 atoms): 458 to 3,159 s each on 16 vCPUs (AMD EPYC, Intel Xeon).", "HSE06 single point, 4 runs (170 atoms): 828 to 1,350 s each on 16 vCPUs (AMD EPYC, Intel Xeon)."]}